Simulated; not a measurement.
{"fragment": "CH2OH", "formula": "CH3O", "covered_by": "Cl*, 6 in the cell, or 5.9 a nm²", "face": "Ru(0001)", "about": "Part of a network of reactions for the thermal atomic layer deposition of Ru on itself. The slab was cut from the crystal at rev-vdW-DF2's lattice (a = 2.711, c = 4.276 Å), and is 6.4 Å thick, with its lowest 50% of atoms held. In rev-vdW-DF2's tests of this slab with Cl, CO and an adatom, a finer k-mesh than the energies' moved an energy of adsorption by up to 0.01 eV (0.5%), a wider cell (where the site was the same) by 0.01 eV (0.6%), and more held layers by 0.07 eV (3.3%), where the percentages are of those energies' mean size.", "method": "Plane-wave PAW DFT in our DFT code. rev-vdW-DF2 made the structures and vibrations, from starts that learned potentials proposed, and r²SCAN+rVV10, optB88-vdW and RPBE are single points on those structures. optB88-vdW is close kin to rev-vdW-DF2, so their agreement shows little. RPBE has no dispersion, so it binds large fragments too weakly, to the slab and to each other. A star marks what is adsorbed. Energies are electronic, with no zero-point energy unless they say so. PET-MAD ran with D3 dispersion. The slab is Ru64, with its lowest 32 atoms held, in a cell of 1.02 nm² by 22.5 Å, with a dipole correction. Its k-mesh is 2×2 shifted for structures and 3×3 shifted for energies, which are extrapolated from a Gaussian smearing of 0.2 eV. Each energy had a search for lower electronic states. rev-vdW-DF2's also tested for a magnet, and the other methods have spin only where it found one. In a bond or a structure the slab's atoms are marked (s) and the layer's (l), and z is from the slab's highest atom under the layer alone. Atoms count as bonded within 1.22 times the sum of their covalent radii plus 0.1 Å, and hollows of different stacking aren't told apart. Wavenumbers are with the slab held still, so by the reduced mass the stretch of a bond to one of its atoms is too low, by up to about half where that atom is much the lighter. The layer is held still too, so the stretch of a heavy atom's bond to one of its light atoms can be several times too low. The layer's copies are spectators, and whatever the equation names is added to them. Every structure has that same count, which stay whole on the slab but are arranged anew, and its energy is taken against the layer alone, as its own search arranged it, which needn't be the lowest way. What is added can squeeze the spectators into the rest of a small cell, which can cost more than on a wide face at this coverage. Only a metal atom that is added, bare or in a complex, may bond to spectators, and not if one of its ligands is their like. Any other bond to one counts as another species, and so as another step. Whether such a layer would form, or last at a process's temperature, isn't tested here.", "the_layer_alone_in_rev-vdW-DF2": {"copies_by_their_bonds": {"Cl to 3 Ru": 4, "Cl to 2 Ru": 2}}, "known_errors": ["Against 9 binding energies of H, O and small molecules on Ru, Rh and Ir, derived from measurements, the mean absolute error was 0.33 eV (29% of the mean size) in rev-vdW-DF2, 0.49 (43%) in r²SCAN+rVV10, 0.33 (29%) in optB88-vdW and 0.29 (25%) in RPBE. In rev-vdW-DF2, all of them were too strong. RPBE's error is mostly that of NH₃ and two alkanes, which it binds too weakly or not at all. In rev-vdW-DF2, 7 differences between them of over 0.2 eV (0.61 on average) were 25% off, and 100% had the right sign. So rev-vdW-DF2 missed our pass mark (0.2 eV and 25%, with differences under 50% off and 85% right in sign). Trends between faces are barely tested. No measured case had a halogen, a precursor or a large ligand, or was on Mo or a compound.", "That check is of clean faces. Among spectators only two values were checked, water's binding among O on Ru and CO's barrier to burning among O on Rh (with 0.44 of a layer, against the measured 0.5), and the mean absolute error was 0.18 eV (20% of the mean size) in rev-vdW-DF2, 0.33 (37%) in r²SCAN+rVV10, 0.18 (21%) in optB88-vdW and 0.27 (30%) in RPBE. These are too few for a pass.", "A lower arrangement may exist. A fragment that is no step's reactant has seldom had such a start.", "Of 161 random states and tops on covered faces, a search twice as long from another seed found one lower by over 0.1 eV for 29 (18%), by 1.12 eV at most, and only a higher one for 25. It found one for 1 of the 2 that had none.", "In 14 random cases with no spin in the narrower cells, VASP's r²SCAN+rVV10 gave the saddles' heights over their two ends within 0.008 eV of this program's on average (1.0% of their mean size), and 0.04 eV at worst."], "search": "The learned potential PET-MAD relaxed 72 starts, and then 32 changes to the lowest. Some were set aside, as it bonded to a spectator (11 starts). Another learned potential relaxed the lowest again. DFT relaxed 5 of the proposed structures.", "reaction": "CH4(g) + H2O(g) → CH2OH* + 1.5 H2(g)", "its_energy_eV": {"covered": {"rev-vdW-DF2": 0.93, "r²SCAN+rVV10": 0.98, "optB88-vdW": 0.82, "RPBE": 1.86, "range": "1.04 eV, 91% of their mean size (0.16 eV without RPBE)", "signs": "agree"}, "clean": {"rev-vdW-DF2": 0.78, "r²SCAN+rVV10": 0.74, "optB88-vdW": 0.83, "RPBE": 1.71}}, "rise_from_the_clean_face_eV": {"rev-vdW-DF2": 0.15, "r²SCAN+rVV10": 0.24, "optB88-vdW": -0.01, "RPBE": 0.15, "range": "0.25 eV, 182% of their mean size (0.25 eV without RPBE)", "signs": "too near zero to tell"}, "in_rev-vdW-DF2": {"bonded": "C to 1 Ru; O to 1 Ru", "bonded_on_the_clean_face": "C to 2 Ru; H to 1 Ru; O to 1 Ru", "bonds_to_the_slab_Å": {"C1–Ru(s)": [2.14], "O4–Ru(s)": [2.16]}, "own_bonds_Å": {"C1–H2": 1.1, "C1–H3": 1.1, "C1–O4": 1.47, "O4–H5": 1.0}, "bader_charge_e": -0.17, "bader_charges_e": {"C1": 0.2, "H2": 0.04, "H3": 0.04, "O4": -1.04, "H5": 0.58}, "work_function_eV": {"the_layer_alone": 5.26, "with_it": 5.24}, "wavenumbers_cm-1": "164 181 232 353 474 620 749 832 1074 1141 1251 1397 2955 3029 3173", "to_the_nearest_spectators_Å": ["H5–Cl(l) 2.12", "H3–Cl(l) 2.64", "H2–Cl(l) 3.08"], "structure_Å": "C1 0.00 0.00 2.07; H2 0.97 -0.22 2.53; H3 -0.53 0.77 2.65; O4 -0.77 -1.25 2.09; H5 -1.69 -1.14 2.46; Ru(s) 0.24 0.61 0.02; Ru(s) -1.08 -1.66 -0.01; Cl(l) -3.76 -1.58 2.37; Cl(l) -2.62 2.23 1.94; Cl(l) 2.92 -2.54 1.93"}, "run_times": ["a search for a fragment's layers with the learned potential PET-MAD (77 atoms): 969 s on 16 vCPUs (AMD EPYC).", "anneals by molecular dynamics, and relaxations with a learned potential, and not DFT (70 atoms): 92 s on one shared H100.", "relaxations with a learned potential, and not DFT, 2 runs (70 to 75 atoms): 1 s each on one shared H100.", "rev-vdW-DF2 relaxation of a slab in our DFT code, 9 runs (70 to 75 atoms): 33 to 124 s each on 16 vCPUs (AMD EPYC, Intel Xeon).", "rev-vdW-DF2 single point on a slab in our DFT code, with a search for lower electronic states, 3 runs (70 to 75 atoms): 41 to 260 s each on 16 vCPUs (AMD EPYC, Intel Xeon).", "a search for a fragment's poses with the learned potential PET-MAD (69 atoms): 109 s on 16 vCPUs (AMD EPYC).", "a search for a fragment's poses among spectators with the learned potential PET-MAD (75 atoms): 213 s on 16 vCPUs (Intel Xeon).", "r²SCAN+rVV10 single point on a slab in our DFT code, with a search for lower electronic states, 2 runs (70 to 75 atoms): 159 to 319 s each on 16 vCPUs (Intel Xeon).", "optB88-vdW single point on a slab in our DFT code, with a search for lower electronic states, 2 runs (70 to 75 atoms): 43 to 52 s each on 16 vCPUs (AMD EPYC).", "RPBE single point on a slab in our DFT code, with a search for lower electronic states, 2 runs (70 to 75 atoms): 26 to 78 s each on 16 vCPUs (AMD EPYC, Intel Xeon).", "rev-vdW-DF2 force constants of an adsorbate by finite differences in our DFT code (75 atoms): 680 s on 16 vCPUs (Intel Xeon)."]}